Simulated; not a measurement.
{"formula": "SbS", "space_group": "P-3m1", "property": "Seebeck coefficient against doping and temperature", "of": {"carriers": "holes"}, "method": {"name": "Boltzmann equation at a constant relaxation time, on r²SCAN's bands with spin–orbit coupling and without rVV10", "program": "The DFT code and BoltzTraP2 26.3.1", "known_error": "In our tests on six undoped semimetals at 300 K, it had the wrong sign in four, and missed the measured coefficients by 9 to 177 μV/K. In later tests with the DFT code on ScAs and WSi₂, whose bands overlap by over 1 eV, it had the right signs, and missed their small coefficients by up to 7 μV/K. In our tests on 18 doped crystals with gaps under 1 eV in r²SCAN, it missed 76 measured coefficients by 24 μV/K in the median, and nine in ten by under 100. Our checks add no k-points between the lines that a note describes, so a value can occasionally be off by several times what they show, above all where many bands cross near an edge, as in a supercell."}, "notes": ["The undoped values hang on the gap, and the coefficient above all on the assumption that electrons and holes have the same relaxation time.", "Each mass is that of one parabolic band with as many holes and the same conductivity or Seebeck coefficient. Those are of the holes alone, and count the undoped crystal's own among them.", "While one sign of carrier conducts, the coefficient depends on how the relaxation time changes with energy, and not on its length. The second set of values has scattering in proportion to the density of states, which in doped crystals missed measurements by more, nearly always falling short, and sometimes had the wrong sign.", "Doping only moves the Fermi level in the static crystal's bands, which is crude at 10²¹ per cm³. Phonon drag and polarons are left out, and whether the crystal can be so doped or so heated isn't calculated."], "caution": "Some of these results are doubtful; see the notes after them.", "values": {"net_doping_per_cm3": [1e+18, 1e+19, 1e+20, 1e+21], "seebeck_coefficient_microvolt_per_K": {"300 K": [-55, -44, 47, 16], "600 K": [-29, -26, 10, 36], "900 K": [-23, -21, 4, 56]}, "seebeck_coefficient_with_scattering_by_density_of_states_microvolt_per_K": {"300 K": [-114, -112, -3, 20], "600 K": [-76, -78, -69, 25], "900 K": [-54, -55, -58, 22]}, "seebeck_coefficient_by_axis_microvolt_per_K": {"a": {"300 K": [-56, -45, 46, 16], "600 K": [-29, -27, 10, 36], "900 K": [-22, -20, 5, 54]}, "c": {"300 K": [47, 61, 101, null], "600 K": [5, 14, null, null], "900 K": [-113, -104, null, null]}}, "conductivity_over_relaxation_time_1e18_per_ohm_m_s": {"300 K": [5.9, 5.6, 6.4, 22], "600 K": [8.8, 8.7, 8.3, 21], "900 K": [11, 11, 10, 21]}, "conductivity_over_relaxation_time_by_axis_1e18_per_ohm_m_s": {"a": {"300 K": [8.8, 8.3, 9.4, 32], "600 K": [13, 13, 12, 32], "900 K": [16, 16, 15, 31]}, "c": {"300 K": [0.15, 0.16, 0.29, null], "600 K": [0.27, 0.27, 0.33, null], "900 K": [0.48, 0.48, 0.46, null]}}, "undoped_seebeck_coefficient_microvolt_per_K": {"300 K": -56, "600 K": -29, "900 K": -23}, "undoped_seebeck_coefficient_with_scattering_by_density_of_states_microvolt_per_K": {"300 K": -114, "600 K": -76, "900 K": -54}, "undoped_seebeck_coefficient_by_axis_microvolt_per_K": {"a": {"300 K": -57, "600 K": -30, "900 K": -22}, "c": {"300 K": 46, "600 K": 3, "900 K": -114}}, "undoped_conductivity_over_relaxation_time_1e18_per_ohm_m_s": {"300 K": 5.9, "600 K": 8.9, "900 K": 11}, "undoped_conductivity_over_relaxation_time_by_axis_1e18_per_ohm_m_s": {"a": {"300 K": 8.8, "600 K": 13, "900 K": 16}, "c": {"300 K": 0.15, "600 K": 0.27, "900 K": 0.48}}, "undoped_carriers_of_each_sign_per_cm3": {"300 K": 2.5e+19, "600 K": 5.8e+19, "900 K": 9.8e+19}, "fermi_level_below_the_valence_band_top_eV": {"300 K": [-0.02, -0.01, 0.03, 0.29], "600 K": [-0.04, -0.03, 0.01, 0.29], "900 K": [-0.05, -0.05, 0.0, 0.28]}, "conductivity_mass_in_electron_masses": {"300 K": [0.44, 0.45, 0.54, 1.3], "600 K": [0.67, 0.67, 0.74, 1.3], "900 K": [0.85, 0.85, 0.9, 1.4]}, "seebeck_mass_in_electron_masses": {"300 K": [1.0, 1.0, 0.83, 0.55], "600 K": [0.81, 0.81, 0.77, 0.62], "900 K": [0.77, 0.77, 0.76, 0.69]}, "highest_power_factor_over_relaxation_time_1e10_W_per_m_K2_s": {"300 K": 2.4, "600 K": 4.6, "900 K": 6.8}, "doping_at_that_power_factor_per_cm3": {"300 K": 5e+20, "600 K": 6e+20, "900 K": 8e+20}, "seebeck_coefficient_at_that_power_factor_microvolt_per_K": {"300 K": 42, "600 K": 56, "900 K": 61}, "gap_of_these_bands_eV": 0.02}, "structure": {"cell": {"a": 3.955, "c": 22.839}, "sites": [["Sb", "2c", 0, 0, 0.1216], ["Sb", "2d", "1/3", "2/3", 0.2769], ["Sb", "2d", "1/3", "2/3", 0.5365], ["S", "2c", 0, 0, 0.3389], ["S", "2d", "1/3", "2/3", 0.0609], ["S", "2d", "1/3", "2/3", 0.8001]], "relaxed_in": "r²SCAN+rVV10", "starting_structure": "a guess, made by putting other elements into another crystal's structure, and relaxing or resizing it with learned potentials"}, "ground_state": {"method": "r²SCAN+rVV10", "program": "dft", "energy_above_hull_meV_per_atom": 79, "magnetic_order": "none"}, "notes_on_the_results": {"notes": ["The undoped crystal's own electrons and holes change the coefficient by 10 μV/K or more up to 10²⁰ per cm³ at 300 K, up to 10²⁰ at 600 K and up to 10²⁰ at 900 K, and the second set's often at heavier doping and lower temperature too. Those values, of which some even have their sign reversed, hang on the gap, and on giving electrons and holes the same relaxation time. r²SCAN usually makes a gap too narrow. HSE06 gives these bands a gap of 0.05 eV.", "The bands have a gap of 0.02 eV, against an overlap of 0.09 eV without spin–orbit coupling. A narrow gap or an overlap can change much with the method, and these results with it.", "The sums count the calculated bands' states within 1.2 eV of the band edges, with BoltzTraP2's limit on the Fermi function's argument (fd._FD_XMAX) set to 60. For the second set, our script finds the mean squared velocity at each energy in bins of 0.005 meV, on up to eight randomly shifted k-meshes.", "BoltzTraP2 interpolated the bands from 576 k-points that symmetry leaves distinct, and misses further points near the edges by about 1 meV. The crystal's lattice planes lie up to 22.8 Å apart, so each k-point near a band edge was put on a line of 16 across the zone, at right angles to those planes. As a check, the sums were repeated with lines of half as many, and with a Fourier series that is smoother from one line to the next, and on a coarser mesh of the interpolated bands, each time with other random shifts. That changes the given tables of Seebeck coefficients and conductivities by 5% or less, with a coefficient's size taken as at least 86 μV/K and at most 500. Any that it changes by over 5%, or doesn't give, is null, as is an axis's coefficient wherever its conductivity is. So is any mass or power factor that rests on one, or itself changes by over 10%, or whose best doping isn't settled.", "If the real crystal has a gap, even HSE06 may leave it too narrow or closed, since the structure was relaxed without one, which can move the bonds that set it.", "The values without an axis are for grains of all orientations side by side. It can conduct under 5% as well along c as it does at best, so the coefficient there is of little use, and a few carriers of the other sign can set it.", "The highest power factor is sought among the dopings of 10¹⁷ to 10²¹ per cm³ that give the coefficient the carriers' own sign, and leave the Fermi level within 0.5 eV of the gap. At 300, 600 and 900 K its coefficient is under 100 μV/K in size, so the carriers' own conduction of heat would leave a poor thermoelectric.", "The remaining notes are on the crystal's structure and ground state.", "The crystal's relaxation moved far from the starting structure.", "Another structure of this formula, one built by analogy with a form of AsS, in space group C2/c, made of separate Sb₄S₄ molecules, lies 52 meV per atom below the crystal.", "The ground state's bands, in r²SCAN+rVV10, touch or overlap only slightly, and that functional can close a real gap."]}, "run_times": {"this_property": ["r²SCAN single point (12 atoms, 36 k-points): 7 s on 4 vCPUs (AMD EPYC).", "r²SCAN single point (12 atoms, 441 k-points): 8 s on 16 vCPUs (AMD EPYC).", "r²SCAN single point with band energies, 2 runs (12 atoms, 200 k-points): 13 s (bands at 121 k-points) and 18 s (bands at 309 k-points) on 16 vCPUs (AMD EPYC).", "r²SCAN single point with band energies, 2 runs (12 atoms, 200 k-points, bands at 19 k-points): 15 to 16 s each on 4 vCPUs (AMD EPYC).", "r²SCAN+SOC single point with band energies, 6 runs (12 atoms, 225 k-points): from 24 s (bands at 28 k-points) to 2.0 min (bands at 170 k-points) on 16 vCPUs, summing to 5.8 min.", "BoltzTraP2, band interpolation and Boltzmann transport, 4 runs (12 atoms, 10 bands): from 45 s to 71 s (both of those: 576 irreducible k-points) on 4 vCPUs (Intel Xeon), summing to 3.7 min.", "Together these used 2.0 vCPU-hours."]}}